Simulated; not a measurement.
{"formula": "Na3Sb", "space_group": "P6_3/mmc", "property": "relaxed structure and ground state", "method": {"name": "vdW-DF3-opt2", "program": "VASP 6.6.1", "in_general": "The crystal is relaxed with density functional theory in VASP, a plane-wave PAW code, using vdW-DF3-opt2, a nonlocal van der Waals functional, with spin. DFT starts from a learned potential's guess (PET-MAD or PET-OMat) where that lies near the starting structure, and from the starting structure too where the guess goes far. A few collinear magnetic orders are tried wherever a moment survives, and the relaxation keeps the starting symmetry unless such an order lowers it. All this is at 0 K, for perfectly ordered crystals, without zero-point energy, spin–orbit coupling or a Hubbard U. VASP gives the energies, forces and stresses, and our own optimiser moves the atoms and the cell, with the stress corrected for the finite cutoff."}, "structure": {"cell": {"a": 5.314, "c": 9.442}, "sites": [["Na", "2b", 0, 0, 0.25], ["Na", "4f", "1/3", "2/3", 0.5826], ["Sb", "2c", "1/3", "2/3", 0.25]], "relaxed_in": "vdW-DF3-opt2", "starting_structure": "a measured one from the Crystallography Open Database", "before_relaxation": {"space_group": "P6_3/mmc", "cell": {"a": 5.355, "c": 9.496}, "sites": [["Na", "2b", 0, 0, 0.25], ["Na", "4f", "1/3", "2/3", 0.583], ["Sb", "2c", "1/3", "2/3", 0.25]]}}, "values": {"volume_Å3_per_atom": 28.87, "density_g_per_cm3": 2.74, "formation_energy_eV_per_atom": -0.454, "band_gap_eV": 0.43, "least_direct_gap_eV": 0.43, "magnetic_order": "none"}, "measured": ["Measured at an unlisted temperature: a = 5.355 Å and c = 9.496 Å (Zeitschrift für Physikalische Chemie, Abteilung B: Chemie der Elementarprozesse, Aufbau der Materie 37, 323, 1937; COD 1010292). Cells that old were often given in kX units, and so may be 0.2% too short. The relaxed volume is 2.1% smaller. In the measured cell, the relaxed fractional coordinates put every atom within 0.01 Å of its measured place."], "notes_on_the_results": {"notes": ["Relaxed Na₃Sb: space group P6_3/mmc, 8 atoms in the primitive cell, 28.87 Å³ per atom, 2.74 g/cm³", "Neighbours: Na1 has 3 Sb at 3.07 Å and 6 Na at 3.45 Å. Na2 has 4 Sb (1 at 3.14 and 3 at 3.45 Å) and 7 Na (1 at 3.16, 3 at 3.44 and 3 at 3.45 Å). Sb has 11 Na (3 at 3.07, 2 at 3.14 and 6 at 3.45 Å).", "Formation energy: −0.454 eV per atom, from bcc Na (space group Im-3m) and rhombohedral Sb (space group R-3m).", "Magnetism: no moments survive from a start with parallel spins.", "Band gap (vdW-DF3-opt2): 0.43 eV, direct, at Γ."]}, "run_times": {"this_calculation": ["VASP, vdW-DF3-opt2 single point, 2 runs (8 atoms): 38 s (32 k-points, spin-polarised, light settings) and 57 s (144 k-points) on 16 vCPUs.", "The learned potential PET-OMat, finite-difference Hessian to precondition DFT's relaxation (8 atoms): 13 s on 4 vCPUs (AMD EPYC).", "VASP, vdW-DF3-opt2 relaxation (8 atoms, 75 k-points, 3 steps): 65 s on 16 vCPUs (Intel Xeon).", "VASP, vdW-DF3-opt2 single point with band energies (8 atoms, 144 k-points, bands at 67 k-points): 2.5 min on 16 vCPUs (Intel Xeon).", "Together these used 83 vCPU-minutes."]}}